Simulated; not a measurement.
{"formula": "SnSe", "space_group": "R3m", "property": "Pockels effect", "method": {"name": "r²SCAN perturbation theory for χ⁽²⁾, the Raman tensors and the Born charges, and r²SCAN+rVV10 finite displacements for the vibrations at Γ, in a clamped cell at 0 K and at low optical frequency", "program": "The DFT code, with our own scripts for combining those by Veithen, Gonze and Ghosez's formula", "known_error": "The error of these figures isn't known, since our tests against measurement counted no such run."}, "notes": ["Where a cation has a lone pair, as Pb, Bi and Sn can, r²SCAN can greatly overstate the polar distortion, as it did in PbTiO₃ and Sn₂P₂S₆.", "The remaining notes are on the crystal's structure and ground state.", "With spin–orbit coupling a gap in r²SCAN+rVV10 is usually too narrow, so it needn't be nearer the real one than the gap without."], "caution": "Some of these results are doubtful; see the notes after them.", "structure": {"cell": {"a": 4.224, "c": 10.494}, "sites": [["Sn", "3a", 0, 0, 0], ["Se", "3a", 0, 0, 0.4836]], "relaxed_in": "r²SCAN+rVV10", "starting_structure": "a calculated one from the Alexandria database"}, "values": {"largest_r_pm_per_V": null, "largest_n3r_pm_per_V": null, "largest_n3r_over_the_permittivity_along_the_field_pm_per_V": null}, "ground_state": {"method": "r²SCAN+rVV10", "program": "dft", "energy_above_hull_meV_per_atom": 40, "magnetic_order": "none"}, "notes_on_the_results": {"notes": ["This run failed a check, so its figures are only in these notes, as calculated, and aren't given as values. In r²SCAN+rVV10 the gap is only 0.17 eV, under our limit of 0.3 eV, below which a response of third order may be far off. In r²SCAN+rVV10 the least direct gap is only 0.17 eV, under our limit of 0.7 eV, below which a response of third order depends strongly on the gap, and may not be converged. In r²SCAN+rVV10 the least direct gap is only 0.17 eV, under our limit of 0.3 eV, below which the response to a field may not be converged.", "The electrons' response keeps r²SCAN's own gap, which is about 0.5 eV on its k-mesh, though a mesh can miss the band edges. The cell is clamped, as above its acoustic resonances, so the part that a piezoelectric strain adds is left out.", "r in pm/V, with its electrons' and its ions' parts in brackets, and x along a and z along c: r₂₂ = +94.9 (+11.9, +83.0), r₁₃ = +72.8 (+30.0, +42.7), r₅₁ = +61.1 (+29.0, +32.1), r₃₃ = +35.7 (−13.9, +49.6), and symmetry gives the rest.", "The largest coefficient for any polarisation of the light and direction of the field is 141 pm/V, for light polarised at θ = 67° from z and φ = −30° from x, and a field at θ = 62° from z and φ = −30° from x. The clamped permittivity along that field is 450.", "Of that coefficient, taken as positive, the electrons give +38.4 pm/V and the ions +103. The ions' largest parts come from the vibrations at 36 cm⁻¹ (+82.2 pm/V, with its kinetic energy 60% on Se and 40% on Sn) and 65 cm⁻¹ (+20.7 pm/V, with 60% on Se and 40% on Sn).", "The electrons' refractive index n at low frequency is 7.000 for light polarised across c and 7.122 along it. A field E changes the refractive index n by −n³rE/2.", "The product n³r reaches 48891 pm/V, for about the same light and field as r.", "The ratio of n³r to the clamped permittivity along the field reaches 175 pm/V, for light polarised at θ = 75° from z and φ = −30° from x, and a field at θ = 16° from z and φ = −30° from x. There n is 7.008, the clamped permittivity is 196, and r is 99.9 pm/V, of which the electrons give +33.0 pm/V and the ions +66.9. The ions' largest parts come from the vibrations at 65 cm⁻¹ (+41.6 pm/V, with its kinetic energy 60% on Se and 40% on Sn) and 36 cm⁻¹ (+25.3 pm/V, with 60% on Se and 40% on Sn).", "Spin–orbit coupling, which this response leaves out, closes the crystal's calculated gap, and if it closes the real one these values don't hold.", "The remaining notes are on the crystal's structure and ground state.", "The crystal lies 40 meV per atom above another structure of this formula, one from the Materials Project in space group Pnma.", "In r²SCAN+rVV10, a gap as narrow as this crystal's is often half the real one, or less."]}, "run_times": {"this_property": ["r²SCAN DFPT Raman tensors and χ⁽²⁾ with their ground state (2 atoms, 6×6×6 k-mesh, 14×14×14 k-mesh for the density and further k-points of its own for the field's response): 4.3 min on 16 vCPUs (Intel Xeon).", "r²SCAN+rVV10 finite-difference Γ-point phonons with their ground state, 2 runs (2 atoms): 11 s (9×9×9 k-mesh) and 30 s (14×14×14 k-mesh) on 16 vCPUs (Intel Xeon).", "r²SCAN DFPT permittivity and Born charges with their ground state (2 atoms, 9×9×9 k-mesh, 14×14×14 k-mesh for the density and further k-points of its own for the field's response): 2.6 min on 4 vCPUs (Intel Xeon).", "Together these used 90 vCPU-minutes."]}}